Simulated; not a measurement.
{"formula": "BaO", "space_group": "P6_3/mmc", "property": "point defect", "of": {"defect": "Na on Ba's site"}, "method": {"name": "HSE06 supercell at one k-point, with the atoms held where r²SCAN left them after a search in PBEsol, and corrected for its size", "program": "VASP 6.6.1, with our DFT code for the band gap and the permittivities, and pydefect 0.10.1 for the correction", "known_error": "Only two deep acceptors' levels were checked, which were 0.06 and 0.13 eV deeper than measured; it binds localised holes less deeply than our study in r²SCAN, by up to 2 eV in the widest gaps."}, "notes": ["Charges from +1 to −1 were calculated, in a supercell of 48 atoms whose images lie 10.1 Å apart. There, at one mean-value k-point, away from Γ, VASP relaxed eight defect structures with PBEsol, and then, with r²SCAN, the best at each charge that the defect held. A relaxation stops, often at its first step in the second functional, once it is predicted to gain under 4 meV more in the first or 8 meV in the second, and that gain is counted. One that runs out of steps may have up to 50 meV left. The size correction (after Kumagai and Oba) uses a static permittivity of 16 to 38 by axis.", "The remaining notes are on the crystal's structure and ground state.", "A real form can lie above another if it is made at high pressure or temperature. DFT can also misrank two forms, as r²SCAN puts rutile above anatase, and hcp Co above bcc.", "The gap in r²SCAN is typically 20 to 30% too narrow, by our tests."], "caution": "Some of these results are doubtful; see the notes after them.", "structure": {"cell": {"a": 3.787, "c": 6.616}, "sites": [["Ba", "2c", "1/3", "2/3", 0.25], ["O", "2a", 0, 0, 0]], "relaxed_in": "r²SCAN", "starting_structure": "a calculated one from the Materials Project"}, "values": {"host_band_gap_eV": 3.81, "stable_charges": [1, -1], "transition_levels": [{"charges": "+1/-1", "above_valence_band_eV": 0.6, "below_conduction_band_eV": 3.21}]}, "ground_state": {"method": "r²SCAN", "program": "our DFT code", "energy_above_hull_meV_per_atom": 15, "magnetic_order": "none"}, "notes_on_the_results": {"notes": ["VASP then ran HSE06 on three of the defect's structures and on the perfect cell, with the atoms held. Those are the states that were stable in r²SCAN or might become so, and the hybrid hasn't tested any other charge. The valence-band top is the perfect cell's highest level, moved by r²SCAN's step from its k-point to the true top, and the gap of 3.8 eV is HSE06's by our DFT code.", "As the Fermi level rises through the gap, the defect's charge goes from +1 to −1. (+1/−1) lies 0.60 eV above the valence-band top and 3.21 eV below the conduction-band bottom. It takes more than one electron at once (negative U), and there the charge 0 lies 0.30 eV higher.", "Counting from the valence-band top, the study from r²SCAN's energies, in the same gap, has (+1/0) unsettled at 0.49 eV; (0/−1) at 0.51 eV. That study's energy at a charge of 0 isn't plain r²SCAN's, whose self-interaction tends to spread a carrier. The trapped hole's energy is taken from its orbital, as calculated in the same structure without that carrier.", "At a charge of −1, it has 6 O at 2.80 Å, where Ba had 6 O at 2.74 Å. At a charge of +1, it has 6 O at 2.31 to 2.79 Å, where Ba had 6 O at 2.74 Å, and lies 0.3 Å off the site, and 2 O atoms have moved 0.9 to 1.0 Å towards the defect's site.", "With self-interaction taken out, the study in r²SCAN traps a hole 0.51 eV from the valence-band top, at a charge of 0. Methods can differ by half an eV or more on such a carrier, even on one structure.", "Places off the site weren't searched at a charge of −1, and so small an ion may lie lower at one. This Na has no valence electron left to give once the defect's charge is −1, so at +1 the further holes are on the host's atoms, some of which may have formed a new bond. Only the nearest neighbours are listed, so longer bonds may be left out.", "HSE06 often makes so wide a gap too narrow, by a few tenths of an eV or, in the widest, by over 2 eV, so levels may lie further from one edge or both than is given, and one just inside the true gap may be missed.", "The remaining notes are on the crystal's structure and ground state.", "The crystal lies 15 meV per atom above another structure of this formula, a measured one (COD 9008599) in space group Fm-3m."]}, "run_times": {"this_property": ["Our DFT code, r²SCAN single point (4 atoms, 144 k-points): 4 s on 4 vCPUs (Intel Xeon).", "Our DFT code, HSE06 single point with band energies (4 atoms, 144 k-points, bands at 1 k-point): 7 s on 16 vCPUs (AMD EPYC).", "Our DFT code, r²SCAN single point with band energies (4 atoms, 320 k-points, bands at 4 k-points): 7 s on 4 vCPUs (Intel Xeon Platinum 8259CL).", "Our DFT code, r²SCAN DFPT Γ-point phonons, permittivity and Born charges with their ground state (4 atoms, 196 k-points, 196-point k-mesh for the density and further k-points of its own for the field's response): 15 s on 4 vCPUs (Intel Xeon 6975P-C).", "pydefect, finite-size charge corrections, 12 runs: 2 to 3 s each on 4 vCPUs (AMD EPYC), summing to 28 s.", "Its runs, timed or not, include those on the perfect crystal, and the semilocal search for the defect's structures."]}}